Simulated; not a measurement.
{"formula": "Y6S5", "space_group": "C2/m", "property": "surface energy and work function", "of": {"face": "(1 3 1)", "termination": "Y6S5, with Y6S5 at 2.74 Å beneath it as cut"}, "method": {"name": "r²SCAN on a slab", "program": "dft", "known_error": "In our r²SCAN tests, work functions were 0.2 eV too low on average and up to 0.7 (37 faces of 16 crystals), and five elements' mean surface energies within 21% of measurement; compounds' are untested."}, "notes": ["The surface stress is rough: in our test on one face of a metal, it went from 0.8 to 1.9 N/m with the mesh and the thickness.", "The cut breaks 11.1 Y–S (2.72 to 2.75 Å) bonds per nm², for the two new faces together.", "The slab is bare and stoichiometric. A learned potential (PET-OMat) chose its cut and starting positions, from which r²SCAN relaxed it. A reconstruction may have been missed, and no other thickness was tried."], "structure": {"cell": {"a": 6.728, "b": 11.633, "c": 6.728, "beta": 109.52}, "sites": [["Y", "4i", 0.2487, 0, 0.7541], ["Y", "8j", 0.2496, 0.1679, 0.2501], ["S", "2a", 0, 0, 0], ["S", "4g", 0, 0.3315, 0], ["S", "4h", 0, 0.1657, 0.5]], "relaxed_in": "r²SCAN", "starting_structure": "a calculated one from the Alexandria database", "slab": {"atoms": 44, "thickness_A": 11.0, "surface_cell": {"a": 8.68, "b": 10.99, "gamma": 71.5}}}, "values": {"surface_energy_J_per_m2": 0.73, "work_function_eV": 2.49, "tensile_surface_stress_averaged_over_directions_N_per_m": 1.5, "outer_atoms_move_out_from_slab_middle_A": {"S": 0.19, "Y": {"least": -0.32, "greatest": -0.15}}}, "ground_state": {"method": "r²SCAN", "program": "dft", "energy_above_hull_meV_per_atom": 0, "magnetic_order": "none"}, "run_times": {"this_property": ["The learned potential PET-OMat, first guess at the structure, which DFT may not use (11 atoms): 11 s on 4 vCPUs (AMD EPYC).", "The learned potential PET-OMat, screening and relaxations of candidate slabs, 3 runs (at most 112 atoms): from 30 s (1 face) to 3.0 min (17 faces) on 16 vCPUs (AMD EPYC), summing to 4.3 min.", "r²SCAN relaxation in a fixed cell, 4 runs (cell with vacuum): from 38 s (44 atoms, 20 k-points, 5 steps) to 53 s (44 atoms, 24 k-points, 6 steps) on 16 vCPUs, summing to 3.0 min.", "r²SCAN single point, 8 runs: from 14 s (11 atoms, 891 k-points) to 78 s (44 atoms, 35 k-points, cell with vacuum) on 16 vCPUs, summing to 5.3 min.", "Together these used 3.4 vCPU-hours.", "These runs were for 4 cuts of its faces together."]}}